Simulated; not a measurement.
{"formula": "CaCoGe2O6", "space_group": "C2/c", "property": "orbital make-up of the electronic states", "method": {"name": "r²SCAN+U (U = 2.3 eV on Co), with Löwdin's projections of the states", "program": "our DFT code", "known_error": "In our tests on eleven compounds of Cr to Ni, VASP's U, which acts on other orbitals than our DFT code's, gave the d states 1 to 9 points more of the valence edge, in one made the lowest empty state another band's, and moved the d states' centre up by up to 0.4 eV and the anion's p down by up to 0.6 in the five where those were compared, while another choice of orbitals often changes a share by 10 to 60% of itself."}, "notes": ["Our DFT code projects the states on free atoms' orbitals, made orthogonal by Löwdin's method, and our own script averages over energy, so counts and shares are approximate.", "A shell's centre is the mean energy of the middle 80% of its filled states, over all its element's atoms, and its marks are the means around their 10% and 90% points. Its count includes its share of the bonds, so a formally empty shell has one too.", "What a shell has below the lowest energy that is counted, as in the 2s bands of N, O and F, is left out, so its count can be short.", "Energies are from the valence-band top, and states are counted down to −12 eV, or −17 for Ge 4s. A shell may have gaps between its marks, so its centre is a mean and needn't be a level. Weight in a distant band can pull a mark far out, and the centre too.", "The U lowers the filled states of the shell that it acts on and raises the empty ones, so these figures depend on its size.", "The shares of the highest filled and the lowest empty state are means over any states that are degenerate with them. Those within 0.3 eV can differ, since a flatter band nearby can outweigh that state.", "The empty d shell of Ca is projected on for the shares, and not for the counts.", "The d shell of Ca is wide enough to take in part of the neighbours' states, so its weight in the filled states can be too high.", "The remaining notes are on the crystal's structure and ground state.", "In our tests on oxides, the gap in r²SCAN with a U missed measured ones by 0.5 eV on average, and was about as often too wide as too narrow.", "r²SCAN+U can choose the wrong magnetic order, or give one to a crystal that really has none."], "caution": "Some of these results are doubtful; see the notes after them.", "values": {"filled_shells": {"Co 3d": {"electrons_per_atom": 7.2, "centre_eV": -2.31, "lower_mark_eV": -5.1, "upper_mark_eV": -0.2}, "Ge 4s": {"electrons_per_atom": 0.5, "centre_eV": -8.28, "lower_mark_eV": -9.6, "upper_mark_eV": -5.5}, "Ge 4p": {"electrons_per_atom": 1.0, "centre_eV": -5.25, "lower_mark_eV": -7.0, "upper_mark_eV": -2.8}, "O 2p": {"electrons_per_atom": 5.1, "centre_eV": -3.54, "lower_mark_eV": -6.6, "upper_mark_eV": -1.5}}, "shares_within_0.3_eV_of_the_valence_band_top_percent": {"Co 3d": 77, "O 2p": 20, "Ge 4p": 1, "the rest": 1}, "shares_within_0.3_eV_of_the_conduction_band_bottom_percent": {"Ge 4s": 25, "O 2p": 14, "Co 3d": 2, "Ge 4p": 1, "the rest": 57}, "shares_of_the_highest_filled_state_percent": {"Co 3d": 79, "O 2p": 19, "Ge 4p": 1, "the rest": 1}, "shares_of_the_lowest_empty_state_percent": {"Ge 4s": 25, "O 2p": 12, "Co 3d": 1, "the rest": 62}}, "structure": {"cell": {"a": 10.163, "b": 8.946, "c": 5.452, "beta": 105.04}, "sites": [["Ca", "4e", 0, 0.1964, 0.25], ["Co", "4e", 0, 0.5907, 0.25], ["Ge", "8f", 0.2154, 0.0984, 0.7717], ["O", "8f", 0.1089, 0.4072, 0.1362], ["O", "8f", 0.1367, 0.2631, 0.6553], ["O", "8f", 0.1413, 0.0293, 0.0144]], "relaxed_in": "r²SCAN+U (U = 2.3 eV on Co)", "starting_structure": "a calculated one from the Materials Project"}, "ground_state": {"method": "r²SCAN+U", "program": "our DFT code", "energy_above_hull_meV_per_atom": 0, "magnetic_order": "antiferromagnetic"}, "notes_on_the_results": {"notes": ["The rest of the states lies in shells that aren't named, such as most elements' outer s, or in no orbital, as between the atoms. At the conduction-band bottom it is so large that the named shells are a poor description. Most metals' empty p shells aren't projected on, so their neighbours' counts and shares take in part of that weight.", "The remaining notes are on the crystal's structure and ground state.", "The electrons with a U may settle in several states, and this is the lowest that a search found in this cell."]}, "run_times": {"this_property": ["Our DFT code, r²SCAN+U single point with density of states, 2 runs (40 atoms, 45 k-points, 462-point k-mesh for the density of states, spin-polarised): 4.0 to 12 min each on 16 vCPUs.", "Of these, the runs added for the analysis of the shells (methods run: r²SCAN+U) used 3.2 vCPU-hours.", "Of these, the runs added for the analysis of the band edges (methods run: r²SCAN+U) used 64 vCPU-minutes.", "A calculation may also rest on runs that weren't added for it."]}}